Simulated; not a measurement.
{"formula": "YbAs", "space_group": "Fm-3m", "property": "relaxed structure and ground state", "method": {"name": "B3LYP", "program": "dft", "in_general": "The crystal is relaxed with density functional theory in a plane-wave PAW code, using B3LYP, a hybrid functional that was fitted to molecules, with a fifth of exact exchange, with spin. DFT starts from a learned potential's guess (PET-MAD or PET-OMat) where that lies near the starting structure, and from the starting structure too where the guess goes far. A few collinear magnetic orders are tried wherever a moment survives, and the relaxation keeps the starting symmetry unless such an order lowers it. All this is at 0 K, for perfectly ordered crystals, without zero-point energy, spin–orbit coupling, a Hubbard U or long-range dispersion forces. Here r²SCAN relaxes each crystal first and searches its magnetic orders. B3LYP then relaxes it again on a coarser k-mesh, and its energy is corrected to the usual mesh by the change that r²SCAN shows between the two. In HSE06, where we tested it, that leaves an error of about 2 meV per atom in an insulator, and up to 20 in a metal. Where both functionals give a crystal no moments and a gap of over 0.15 eV, and r²SCAN shows that the coarser mesh displaces its structure, that is corrected in the same way."}, "notes": ["Yb's 4f electrons are in the valence. Functionals often place such levels poorly, and we haven't tested B3LYP on them.", "B3LYP began from r²SCAN's result, and ran on a coarser k-mesh. Its energy is corrected to the usual mesh by the change that r²SCAN shows between the two, which in a metal leaves it uncertain by 5 to 20 meV per atom."], "values": {"volume_Å3_per_atom": 26.47, "density_g_per_cm3": 7.78, "formation_energy_eV_per_atom": -0.95, "band_gap_eV": 0.0, "magnetic_order": "ferromagnetic", "net_spin_moment_μB_per_formula_unit": 0.28, "largest_atomic_spin_moment_μB": 0.14}, "structure": {"cell": {"a": 5.961}, "sites": [["Yb", "4a", 0, 0, 0], ["As", "4b", 0.5, 0.5, 0.5]], "relaxed_in": "B3LYP", "starting_structure": "a measured one from the Crystallography Open Database", "before_relaxation": {"space_group": "Fm-3m", "cell": {"a": 5.698}, "sites": [["Yb", "4a", 0, 0, 0], ["As", "4b", 0.5, 0.5, 0.5]]}}, "measured": ["Measured at an unlisted temperature: a = 5.698 Å (Wyckoff, Crystal Structures, volume 1, 1963; COD 9008770). The relaxed volume is 14.5% larger."], "notes_on_the_results": {"notes": ["Relaxed YbAs: space group Fm-3m, 2 atoms in the primitive cell, 26.47 Å³ per atom, 7.78 g/cm³", "Neighbours: Yb has 6 As at 2.98 Å [YbAs₆ octahedron]. As has 6 Yb at 2.98 Å.", "Formation energy: −0.950 eV per atom, from fcc Yb (space group Fm-3m) and grey As (space group R-3m).", "Magnetism: ferromagnetic, with a net moment of 0.28 μB per formula unit (μ₀M = 0.062 T). The moments within atomic spheres, whose radii are about 0.4 of each atom's shortest bond and so grow with it, are Yb 0.14, As 0.09 μB. This order is the lowest that a search in r²SCAN found from four collinear starts. In r²SCAN itself, the best order with opposed spins lies 21 meV per Yb below parallel spins.", "r²SCAN had relaxed the crystal to 24.09 Å³ per atom.", "Band gap (B3LYP): none, so it is a metal."]}, "run_times": {"this_calculation": ["r²SCAN single point, 6 runs: from 2 s (2 atoms, 10×10×10 k-mesh, light settings) to 93 s (4 atoms, 512 k-points, spin-polarised) on 4 vCPUs (AMD EPYC), summing to 2.2 min.", "r²SCAN single point (4 atoms, 1,936 k-points, spin-polarised): 2.6 min on 16 vCPUs (Intel Xeon).", "r²SCAN relaxation, 2 runs (2 atoms, spin-polarised): 41 s (12×12×12 k-mesh, 7 steps) and 51 s (16×16×16 k-mesh, 4 steps) on 4 vCPUs (AMD EPYC).", "r²SCAN relaxation (4 atoms, 2,048 k-points, spin-polarised, 4 steps): 90 s on 16 vCPUs (AMD EPYC).", "B3LYP single point, 4 runs (spin-polarised): from 2.7 min (2 atoms, 1,024 k-points) to 12 min (4 atoms, 512 k-points) on 16 vCPUs (AMD EPYC), summing to 27 min.", "B3LYP relaxation (4 atoms, 512 k-points, spin-polarised, 5 steps): 17 min on 16 vCPUs (AMD EPYC).", "Together these used 13 vCPU-hours."]}}